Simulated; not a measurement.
{"material": "amorphous Sn₅₄Ga₂₁Al₁₃In₁₂ oxide", "family": "amorphous oxide semiconductors", "design": {"base": "Sn", "second": "In", "second_percent": 12, "third": "Ga", "third_percent": 21, "fourth": "Al", "fourth_percent": 13}, "nominal_atomic_percent": {"Al": 4.69, "Ga": 7.58, "In": 4.33, "O": 63.9, "Sn": 19.49}, "method": "One cell of this glass, which learned potentials quenched from the melt and DFT then relaxed. One cell's values scatter about the glass's. Springs kept the hot anions from pairing. So fast a quench leaves more disorder than a real glass has, and the composition may really crystallise or unmix. VASP then calculated the cells in r²SCAN+rVV10 at one k-point, without spin. A cell counts as relaxed if no force is over 0.15 eV/Å. A learned potential proposes how the ions follow a strain or a field, and directions in which it slides are pinned. That can leave one cell's modulus a fifth too high. The moduli are Voigt's averages, an upper bound. Neighbours are counted within 1.32 times the cation's usual distance to its three nearest anions, and their means are over the cations. The mean bond length averages each kind of bond's median. The formation energy is from the elements' crystals and molecules, whose runs had their own cutoff and k-meshes, with no correction. The electrons' responses are plain r²SCAN's. The spectrum is of independent electrons on a finer mesh, with the empty bands raised by HSE06's shift. Tauc's line is fitted where α is 30,000 to 200,000 per cm, and no gap is given where it ends well below the cells' lowest transitions. The index is at 633 nm, from ε∞ in a finite field, with that spectrum's dispersion.", "check_against_measurements": {"summary": "Against measurements on dense films and bulk glasses of oxides and oxynitrides, this method's mean error, and its root-mean-square error in a change, were: density 1% low and 5% (45 cases); Young's modulus 18% low and 21% (29 cases); index 1% high and 3% (34 cases); dielectric constant κ 3% low and 37% (76 cases); Tauc gap 13% low and 23% (31 cases, and 1 with no value). Over amorphous materials of all sorts, they were 1% high and 2% for 50 bond lengths, and 1% high and 13% for 53 coordination numbers. No formation energy or thermal conductivity was compared.", "properties": {"density": {"bar": "met", "least_change_taken_as_resolved": "12%"}, "Young's modulus": {"bar": "missed, with an error in a change of 21% (23% among films), against a bar of 11% and 64% for predicting no change", "least_change_taken_as_resolved": "26%"}, "refractive index": {"bar": "missed, with an error in a change of 4.1% among films, against a bar of 3.5% and 19% for predicting no change", "least_change_taken_as_resolved": "7%"}, "dielectric constant κ": {"bar": "missed, with an error in a change of 37% (45% among films), against a bar of 15% and 90% for predicting no change", "least_change_taken_as_resolved": "57%"}, "mean bond length": {"bar": "missed, with an error in a change of 2.7% among films, against a bar of 2% and 22% for predicting no change", "least_change_taken_as_resolved": "4%"}, "mean coordination number": {"bar": "missed, with an error in a change of 13% (15% among films), against a bar of 10% and 69% for predicting no change", "least_change_taken_as_resolved": "17%"}}}, "atoms_in_the_cell": {"Al": 4, "Ga": 8, "In": 4, "O": 62, "Sn": 19}, "density_g_per_cm3": 5.956, "youngs_modulus_gpa": 116.153, "mean_coordination": 5.457, "mean_bond_length_angstrom": 2.028, "formation_energy_ev_per_atom": -1.952, "bulk_modulus_gpa": 117.0, "shear_modulus_gpa": 43.518, "failures": [], "structure_from_the_learned_potential": {"cubic_cell_side_angstrom": 10.705, "positions_angstrom": {"Al": [[2.836, 2.396, 10.189], [6.451, 9.681, 4.337], [4.595, 8.857, 6.384], [6.704, 4.622, 1.592]], "Ga": [[6.126, 7.307, 0.46], [3.669, 8.048, 3.439], [8.828, 3.43, 10.6], [4.702, 3.931, 7.606], [3.634, 5.84, 5.213], [7.168, 6.654, 7.77], [10.091, 6.188, 6.973], [10.414, 8.454, 8.988]], "In": [[3.299, 5.467, 1.42], [2.006, 10.362, 7.9], [8.834, 1.377, 5.414], [8.58, 0.422, 8.653]], "O": [[9.558, 4.146, 9.092], [0.956, 3.961, 2.876], [1.775, 5.577, 4.927], [7.506, 0.315, 3.979], [6.762, 5.31, 3.298], [8.839, 0.017, 1.578], [5.487, 5.67, 0.869], [0.628, 1.18, 2.994], [1.594, 1.835, 0.715], [4.404, 3.094, 9.384], [5.083, 4.799, 5.633], [9.402, 2.443, 1.396], [9.305, 2.101, 7.429], [0.493, 4.619, 7.1], [3.908, 6.217, 3.281], [3.128, 8.683, 1.681], [5.249, 10.246, 5.507], [6.803, 7.447, 9.467], [9.015, 9.475, 9.861], [5.097, 8.816, 0.099], [1.447, 6.551, 1.959], [8.38, 5.454, 6.758], [8.088, 10.464, 6.678], [1.988, 1.404, 8.915], [1.226, 2.141, 6.608], [9.584, 5.597, 3.763], [3.918, 7.682, 5.337], [6.183, 0.375, 1.129], [1.675, 3.817, 9.547], [6.446, 0.244, 9.04], [7.286, 2.822, 6.07], [3.229, 0.525, 3.044], [10.359, 7.442, 10.683], [3.936, 9.416, 7.917], [7.876, 2.953, 3.433], [10.181, 10.373, 4.884], [4.554, 2.283, 6.807], [2.775, 2.803, 4.451], [10.667, 9.746, 7.563], [10.021, 3.028, 4.753], [8.886, 7.709, 7.669], [1.474, 9.133, 9.575], [7.508, 7.733, 1.627], [0.631, 6.946, 8.16], [6.429, 2.916, 1.191], [1.822, 8.497, 3.962], [6.003, 8.064, 7.175], [5.358, 2.131, 3.835], [2.578, 10.645, 5.705], [6.334, 4.847, 8.135], [3.385, 5.276, 7.346], [0.474, 9.608, 1.383], [3.955, 0.917, 0.036], [10.059, 1.468, 9.818], [9.719, 7.989, 2.917], [8.428, 4.765, 1.182], [2.701, 6.475, 10.317], [5.248, 9.134, 3.092], [3.419, 3.441, 1.22], [7.494, 2.569, 9.496], [7.541, 8.293, 4.764], [10.356, 7.364, 5.502]], "Sn": [[2.27, 2.417, 2.517], [10.647, 0.804, 0.961], [9.342, 9.016, 6.129], [6.311, 3.69, 4.592], [9.245, 8.763, 1.066], [5.692, 9.129, 8.924], [0.594, 6.861, 3.741], [1.125, 3.65, 5.353], [7.423, 1.358, 2.291], [4.375, 10.252, 1.507], [1.586, 8.028, 0.517], [4.075, 1.302, 5.195], [5.725, 1.815, 10.239], [1.321, 10.406, 4.116], [1.936, 5.567, 8.654], [8.067, 6.907, 3.428], [0.409, 2.646, 8.37], [9.674, 3.803, 2.889], [7.999, 3.699, 7.739]]}}, "structure_relaxed_by_dft": {"cubic_cell_side_angstrom": 10.683, "positions_angstrom": {"Al": [[2.85, 2.39, 10.161], [6.429, 9.609, 4.349], [4.564, 8.833, 6.387], [6.642, 4.611, 1.585]], "Ga": [[6.102, 7.289, 0.46], [3.652, 8.027, 3.441], [8.797, 3.543, 10.576], [4.701, 3.916, 7.582], [3.625, 5.819, 5.213], [7.149, 6.63, 7.741], [10.074, 6.154, 6.96], [10.349, 8.424, 8.983]], "In": [[3.259, 5.461, 1.419], [1.986, 10.328, 7.891], [8.846, 1.355, 5.404], [8.564, 0.432, 8.634]], "O": [[9.541, 4.18, 9.04], [1.015, 3.957, 2.935], [1.76, 5.58, 4.943], [7.499, 0.251, 4.001], [6.736, 5.283, 3.297], [8.793, 0.142, 1.573], [5.429, 5.662, 0.874], [0.634, 1.218, 3.013], [1.649, 1.795, 0.725], [4.41, 3.092, 9.351], [5.084, 4.771, 5.625], [9.577, 2.601, 1.291], [9.301, 2.098, 7.401], [0.516, 4.585, 7.088], [3.883, 6.187, 3.28], [3.094, 8.66, 1.678], [5.232, 10.208, 5.503], [6.79, 7.42, 9.449], [8.929, 9.457, 9.854], [5.055, 8.79, 0.083], [1.413, 6.531, 1.953], [8.358, 5.425, 6.689], [8.056, 10.43, 6.671], [2.034, 1.413, 8.867], [1.225, 2.101, 6.556], [9.561, 5.578, 3.723], [3.894, 7.662, 5.341], [6.157, 0.332, 1.12], [1.668, 3.797, 9.541], [6.423, 0.26, 8.998], [7.288, 2.797, 6.047], [3.244, 0.521, 3.037], [10.295, 7.453, 0.015], [3.92, 9.391, 7.921], [7.898, 2.927, 3.398], [10.154, 10.338, 4.869], [4.592, 2.256, 6.778], [2.837, 2.802, 4.45], [10.627, 9.71, 7.543], [9.998, 3.04, 4.764], [8.86, 7.672, 7.667], [1.442, 9.127, 9.568], [7.46, 7.766, 1.642], [0.626, 6.926, 8.155], [6.402, 2.895, 1.196], [1.803, 8.482, 3.954], [5.989, 8.046, 7.15], [5.411, 2.088, 3.794], [2.575, 10.603, 5.691], [6.334, 4.837, 8.119], [3.378, 5.262, 7.331], [0.446, 9.63, 1.402], [3.962, 0.917, 0.021], [10.106, 1.392, 9.742], [9.68, 7.995, 2.922], [8.337, 4.833, 1.165], [2.673, 6.468, 10.295], [5.226, 9.105, 3.089], [3.439, 3.439, 1.212], [7.505, 2.576, 9.486], [7.513, 8.227, 4.774], [10.326, 7.338, 5.493]], "Sn": [[2.309, 2.41, 2.516], [10.628, 0.856, 0.95], [9.306, 8.983, 6.116], [6.324, 3.678, 4.583], [9.193, 8.819, 1.092], [5.695, 9.111, 8.903], [0.585, 6.847, 3.739], [1.152, 3.633, 5.324], [7.27, 1.334, 2.368], [4.343, 10.212, 1.481], [1.546, 8.018, 0.525], [4.086, 1.27, 5.179], [5.729, 1.812, 10.207], [1.313, 10.391, 4.103], [1.927, 5.544, 8.643], [8.044, 6.881, 3.397], [0.432, 2.618, 8.333], [9.698, 3.78, 2.893], [7.999, 3.689, 7.709]]}}, "run_times": ["melt and quench on the learned potential PET-MAD-S 1.6 (with VASP's single points, to correct its pressure), 6 runs (97 atoms): 1,558 to 6,264 s each on 16 vCPUs (AMD EPYC, Intel Xeon).", "r²SCAN+rVV10 relaxation in VASP, 6 runs (97 atoms): 568 to 1,551 s each on 16 vCPUs (AMD EPYC, Intel Xeon).", "r²SCAN response to a field in VASP, 4 runs (97 atoms): 2,055 to 3,136 s each on 16 vCPUs (AMD EPYC).", "r²SCAN+rVV10 force constants in VASP, 4 runs (97 atoms): 1,318 to 1,959 s each on 16 vCPUs (AMD EPYC).", "r²SCAN+rVV10 elastic constants in VASP, 6 runs (97 atoms): 1,961 to 3,417 s each on 16 vCPUs (AMD EPYC, Intel Xeon).", "HSE06 levels in VASP, 4 runs (97 atoms): 310 to 544 s each on 16 vCPUs (AMD EPYC).", "r²SCAN optical spectrum in VASP, 4 runs (97 atoms): 1,338 to 2,249 s each on 16 vCPUs (AMD EPYC)."]}